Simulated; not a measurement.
{"material": "amorphous As₂₇Si₆Te₄₉S₁₈", "family": "infrared chalcogenide glasses", "design": {"base": "Te", "second": "As", "second_percent": 27, "third": "Si", "third_percent": 6, "fourth": "S", "fourth_percent": 18}, "nominal_atomic_percent": {"As": 27.0, "S": 18.0, "Si": 6.0, "Te": 49.0}, "method": "One cell of this glass, which learned potentials quenched from the melt and DFT then relaxed. One cell's values scatter about the glass's. The melts were cooled under a load, which was chosen to bring six trial glasses near their measured densities. So fast a quench leaves more disorder than a real glass has, and the composition may really crystallise or unmix. VASP then calculated the cells in r²SCAN+rVV10 at one k-point, without spin. A cell counts as relaxed if no force is over 0.15 eV/Å. A learned potential proposes how the ions follow a strain or a field, and directions in which it slides are pinned. That can leave one cell's modulus a fifth too high. The moduli are Voigt's averages, an upper bound. Neighbours are counted within 0.4 Å of the sum of their covalent radii but not across four-membered rings, and their means are over the atoms. The mean bond length averages each kind of bond's median. The formation energy is from the elements' crystals and molecules, whose runs had their own cutoff and k-meshes, with no correction. The electrons' responses are plain r²SCAN's. The spectrum is of independent electrons on a finer mesh, with the empty bands raised by HSE06's shift. Tauc's line is fitted where α is 100,000 to 400,000 per cm. The index is at 1550 nm, from that spectrum alone. The index leaves out the defects' absorption, below the Tauc gap or under 0.25 eV in r²SCAN. A nearly gapless cell's index can be a fifth from the others'.", "check_against_measurements": {"summary": "Against measurements on chalcogenide films and glasses, this method's mean error, and its root-mean-square error in a change, were: density 3% low and 4% (32 cases, and 1 with no value); Young's modulus 14% low and 20% (32 cases); index 7% high and 11% (18 cases); dielectric constant κ 4% high and 24% (8 cases, and 2 with no value); Tauc gap 22% low and 29% (27 cases). Over amorphous materials of all sorts, they were 1% high and 2% for 50 bond lengths, and 1% high and 13% for 53 coordination numbers. Between like materials the Tauc gap did no better than predicting no change. There were too few cases to judge dielectric constant κ. No formation energy or thermal conductivity was compared.", "properties": {"density": {"bar": "met", "least_change_taken_as_resolved": "10%"}, "Young's modulus": {"bar": "missed, with an error in a change of 20%, against a bar of 13% and 44% for predicting no change", "least_change_taken_as_resolved": "22%"}, "refractive index": {"bar": "missed, with an error in a change of 11%, against a bar of 3.5% and 22% for predicting no change", "least_change_taken_as_resolved": "13%"}, "mean bond length": {"bar": "missed, with an error in a change of 2.7% among films, against a bar of 2% and 22% for predicting no change", "least_change_taken_as_resolved": "4%"}, "mean coordination number": {"bar": "missed, with an error in a change of 13% (15% among films), against a bar of 10% and 69% for predicting no change", "least_change_taken_as_resolved": "17%"}}, "failed": {"Tauc gap, between like materials": "an error in a change of 29%, against a bar of 9% and 24% for predicting no change"}}, "atoms_in_the_cell": {"As": 26, "S": 18, "Si": 6, "Te": 48}, "density_g_per_cm3": 4.828, "youngs_modulus_gpa": 20.08, "mean_coordination": 2.49, "mean_bond_length_angstrom": 2.547, "formation_energy_ev_per_atom": -0.04, "bulk_modulus_gpa": 15.957, "shear_modulus_gpa": 7.781, "failures": [], "structure_from_the_learned_potential": {"cubic_cell_side_angstrom": 14.472, "positions_angstrom": {"As": [[8.608, 8.683, 4.634], [8.295, 2.553, 10.585], [0.613, 0.313, 10.458], [5.524, 10.849, 7.3], [11.407, 8.198, 2.404], [8.712, 13.043, 8.298], [0.872, 4.23, 3.857], [8.071, 11.045, 5.088], [7.047, 12.032, 13.981], [9.821, 10.754, 11.146], [2.981, 14.325, 3.642], [0.324, 6.502, 3.063], [7.722, 11.725, 10.187], [0.632, 7.327, 5.521], [2.945, 10.151, 2.166], [7.404, 9.852, 8.58], [6.222, 4.833, 2.902], [10.377, 2.53, 9.184], [8.941, 2.502, 2.983], [1.929, 7.216, 13.481], [2.438, 4.516, 10.905], [3.161, 12.649, 5.81], [9.239, 10.874, 7.245], [2.596, 8.775, 5.623], [4.611, 9.743, 0.406], [13.613, 13.905, 12.289]], "S": [[14.209, 14.434, 4.59], [11.047, 4.71, 9.285], [5.216, 0.001, 3.364], [4.259, 12.663, 0.462], [11.38, 14.4, 6.657], [7.397, 12.291, 1.753], [6.819, 7.808, 5.733], [6.883, 2.808, 2.113], [9.744, 5.732, 5.992], [8.623, 0.807, 4.529], [11.631, 2.667, 4.965], [1.893, 13.768, 7.363], [2.835, 1.644, 5.053], [4.688, 11.073, 3.552], [14.326, 2.099, 7.022], [8.948, 2.425, 7.413], [7.732, 5.818, 8.543], [10.627, 7.926, 8.595]], "Si": [[9.832, 6.028, 8.13], [1.17, 0.743, 6.032], [5.324, 12.633, 2.25], [10.087, 1.472, 5.901], [12.891, 1.145, 5.771], [7.638, 5.929, 6.388]], "Te": [[6.572, 0.16, 13.403], [6.234, 4.094, 5.473], [5.938, 3.755, 13.149], [8.43, 6.031, 2.042], [2.075, 5.224, 6.035], [2.688, 2.914, 8.862], [11.19, 7.954, 14.258], [3.354, 7.78, 3.239], [12.508, 5.648, 13.44], [3.8, 11.135, 9.26], [5.402, 2.522, 9.161], [13.551, 9.702, 2.835], [12.116, 10.549, 5.159], [13.492, 8.045, 11.479], [2.222, 8.651, 9.164], [5.007, 14.3, 9.651], [8.513, 4.402, 12.416], [7.664, 8.662, 2.162], [3.175, 9.979, 12.716], [4.877, 5.545, 10.948], [1.24, 10.979, 5.312], [4.105, 6.85, 8.357], [10.172, 11.852, 3.726], [12.241, 5.9, 3.252], [0.658, 5.109, 0.331], [2.893, 0.353, 11.887], [14.082, 2.72, 10.484], [0.672, 9.259, 0.103], [14.361, 6.55, 9.296], [7.173, 8.031, 13.179], [8.856, 0.285, 11.809], [12.868, 7.734, 7.208], [12.907, 1.887, 12.991], [0.041, 10.668, 10.808], [9.577, 1.094, 0.851], [2.601, 2.874, 13.046], [6.334, 13.409, 7.167], [5.587, 9.455, 11.319], [4.248, 7.034, 0.294], [9.679, 11.67, 13.607], [2.851, 3.975, 2.168], [9.16, 8.159, 11.282], [12.284, 1.042, 1.419], [11.847, 13.774, 10.269], [1.765, 1.23, 1.338], [12.814, 12.743, 1.514], [0.97, 12.998, 0.647], [13.008, 11.71, 8.796]]}}, "structure_relaxed_by_dft": {"cubic_cell_side_angstrom": 14.475, "positions_angstrom": {"As": [[8.435, 8.616, 4.543], [8.321, 2.535, 10.696], [0.411, 0.162, 10.271], [5.528, 10.766, 7.398], [11.294, 7.994, 2.551], [8.865, 12.953, 8.125], [1.139, 4.304, 3.92], [7.991, 10.998, 5.052], [7.226, 11.888, 14.068], [9.908, 10.625, 11.112], [3.216, 14.299, 3.86], [0.373, 6.573, 3.115], [7.857, 11.724, 10.132], [0.671, 7.426, 5.538], [3.216, 10.315, 2.104], [7.418, 9.768, 8.659], [6.169, 4.848, 2.859], [10.394, 2.481, 9.218], [8.919, 2.771, 3.231], [1.606, 7.137, 13.442], [2.25, 4.359, 10.883], [3.174, 12.66, 5.851], [9.261, 10.724, 7.156], [2.47, 9.107, 5.62], [4.624, 9.429, 0.272], [13.34, 13.822, 12.072]], "S": [[14.329, 0.138, 4.609], [11.064, 4.674, 9.187], [5.428, 0.063, 3.522], [4.443, 12.917, 0.419], [11.514, 14.382, 6.586], [7.66, 12.773, 1.683], [6.704, 7.703, 5.729], [6.946, 2.836, 2.131], [9.67, 5.699, 5.955], [8.839, 0.789, 4.437], [11.667, 2.818, 5.212], [1.987, 13.838, 7.394], [2.973, 1.704, 5.125], [5.005, 11.153, 3.354], [14.435, 2.205, 7.068], [8.943, 2.269, 7.475], [7.7, 5.742, 8.536], [10.612, 7.878, 8.503]], "Si": [[9.794, 5.975, 8.084], [1.268, 0.848, 6.079], [5.556, 12.864, 2.162], [10.173, 1.447, 5.942], [12.973, 1.254, 5.826], [7.58, 5.861, 6.387]], "Te": [[6.518, 14.281, 13.087], [6.205, 4.002, 5.432], [5.873, 3.584, 13.154], [8.356, 6.091, 1.867], [2.374, 5.499, 5.977], [2.763, 3.018, 8.707], [11.218, 7.689, 14.36], [3.398, 7.996, 3.357], [12.192, 5.174, 13.935], [3.781, 11.337, 9.283], [5.444, 2.589, 8.94], [13.324, 9.669, 2.902], [11.912, 10.452, 5.265], [13.195, 7.497, 11.299], [2.127, 8.929, 9.095], [5.62, 14.409, 9.618], [8.467, 4.328, 12.633], [7.395, 8.647, 2.144], [3.037, 10.045, 12.768], [4.58, 5.588, 11.311], [1.171, 11.236, 4.906], [4.16, 7.161, 8.77], [10.061, 11.716, 3.617], [12.365, 5.791, 3.393], [0.447, 5.105, 0.294], [2.638, 0.16, 11.805], [13.949, 2.611, 10.4], [0.71, 9.346, 0.079], [0.07, 6.57, 9.056], [7.006, 7.947, 12.944], [9.069, 0.366, 11.956], [12.763, 7.627, 7.061], [12.873, 1.832, 12.865], [13.902, 10.216, 11.438], [9.901, 1.905, 0.942], [2.419, 2.526, 13.146], [6.433, 13.323, 7.088], [5.63, 9.828, 11.329], [3.886, 6.863, 0.378], [9.838, 11.538, 13.563], [3.042, 3.903, 2.165], [9.155, 8.038, 11.271], [12.491, 1.521, 1.743], [11.565, 13.35, 10.052], [1.751, 1.278, 1.296], [12.755, 13.217, 1.567], [0.714, 13.264, 0.248], [13.399, 11.534, 9.023]]}}, "run_times": ["melt and quench on a learned NEP in LAMMPS, and an anneal on PET-MAD-S 1.6, 6 runs (98 to 102 atoms): 808 to 1,029 s each on 4 vCPUs (AMD EPYC, Intel Xeon).", "r²SCAN+rVV10 relaxation in VASP, 6 runs (98 to 102 atoms): 920 to 2,287 s each on 16 vCPUs (AMD EPYC, Intel Xeon).", "r²SCAN response to a field in VASP (98 atoms): 4,216 s on 16 vCPUs (Intel Xeon).", "r²SCAN+rVV10 elastic constants in VASP, 6 runs (98 to 102 atoms): 1,023 to 2,047 s each on 16 vCPUs (AMD EPYC, Intel Xeon).", "HSE06 levels in VASP, 4 runs (98 to 102 atoms): 151 to 260 s each on 16 vCPUs (AMD EPYC, Intel Xeon).", "r²SCAN optical spectrum in VASP, 4 runs (98 to 102 atoms): 485 to 958 s each on 16 vCPUs (AMD EPYC, Intel Xeon).", "r²SCAN response to a field in VASP, with no result, 3 runs: 151 to 187 s each on 16 vCPUs (AMD EPYC)."]}